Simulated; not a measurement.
{"formula": "Mo2C", "space_group": "Pbcn", "property": "relaxed structure and ground state", "method": {"name": "vdW-DF2", "program": "VASP 6.6.1", "in_general": "The crystal is relaxed with density functional theory in VASP, a plane-wave PAW code, using vdW-DF2, a nonlocal van der Waals functional, with spin. DFT starts from a learned potential's guess (PET-MAD or PET-OMat) where that lies near the starting structure, and from the starting structure too where the guess goes far. A few collinear magnetic orders are tried wherever a moment survives, and the relaxation keeps the starting symmetry unless such an order lowers it. All this is at 0 K, for perfectly ordered crystals, without zero-point energy, spin–orbit coupling or a Hubbard U. VASP gives the energies, forces and stresses, and our own optimiser moves the atoms and the cell, with the stress corrected for the finite cutoff."}, "values": {"volume_Å3_per_atom": 13.29, "density_g_per_cm3": 8.49, "formation_energy_eV_per_atom": -0.007, "band_gap_eV": 0.0, "magnetic_order": "none"}, "structure": {"cell": {"a": 4.833, "b": 6.192, "c": 5.328}, "sites": [["Mo", "8d", 0.2453, 0.1218, 0.0799], ["C", "4c", 0, 0.377, 0.25]], "relaxed_in": "vdW-DF2", "starting_structure": "a calculated one from the Materials Project", "before_relaxation": {"space_group": "Pbcn", "cell": {"a": 4.729, "b": 6.053, "c": 5.21}, "sites": [["Mo", "8d", 0.2455, 0.122, 0.0795], ["C", "4c", 0, 0.3775, 0.25]]}}, "notes_on_the_results": {"notes": ["Relaxed Mo₂C: space group Pbcn, 12 atoms in the primitive cell, 13.29 Å³ per atom, 8.49 g/cm³", "Neighbours: Mo has 3 C (2 at 2.15 and 1 at 2.17 Å) and 12 Mo at 2.94 to 3.10 Å. C has 6 Mo (4 at 2.15 and 2 at 2.17 Å) [CMo₆ octahedron].", "Formation energy: −0.007 eV per atom, from bcc Mo (space group Im-3m) and graphite (space group P6_3/mmc).", "Magnetism: no moments. No lower state came from starting with parallel spins.", "Band gap (vdW-DF2): none, so it is a metal. The density of states at the Fermi level, averaged over about 0.1 eV, is 0.61 per eV per atom."]}, "run_times": {"this_calculation": ["VASP, vdW-DF2 single point, 4 runs (12 atoms): from 70 s (160 k-points, light settings) to 2.9 min (300 k-points) on 16 vCPUs, summing to 8.2 min.", "The learned potential PET-OMat, finite-difference Hessian to precondition DFT's relaxation, 2 runs (12 atoms): 8 to 11 s each on 4 vCPUs (Intel Xeon).", "VASP, vdW-DF2 relaxation, 2 runs (12 atoms): 4.7 min (120 k-points, 4 steps) and 5.3 min (300 k-points, 3 steps) on 16 vCPUs.", "VASP, vdW-DF2 single point with band energies (12 atoms, 300 k-points, bands at 148 k-points): 4.3 min on 16 vCPUs (Intel Xeon).", "Together these used 6.0 vCPU-hours."]}}